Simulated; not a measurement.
{"film": "amorphous In–Ga–Zn oxide (In:Ga:Zn = 1:3:2)", "defect": "one added H", "method": "Plane-wave PAW DFT in VASP 6.6.1, with the potentials In_d, Ga_d_GW, Zn, O and H, at 450 eV, in a periodic amorphous cell of about 72 metal atoms, made self-consistent at the one k-point (¼, ¼, ¼). Each run begins with a rough one in PBEsol, which in a charged cell gives a BRMIX warning, as it starts from neutral atoms. Every run is a single point at a structure that r²SCAN relaxed in our DFT code, in a cell that a learned potential had quenched. A defect's structure is a minimum from a search about one site. It needn't be the lowest there, nor its charge the stable one. The cell has one defect for about 100 O, and a uniform background cancels any charge. Its O are matched to the perfect film's by the least movement, which also names any vacant site, and a distance from the defect is from the nearest of that site and its H. The O K edge is the absorption of X-rays by one O's 1s electron, in the dipole approximation, as the mean of three polarisations. The cell is made self-consistent, without spin, with a whole 1s electron or half of one taken from that O and from the cell, in the meta-GGA r²SCAN or LAK. With that density held, the empty levels are found at four special k-points. A line's energy is its level, plus the cost in total energy of the whole hole in the same functional, plus one constant for each method, which puts crystalline ZnO's highest peak at 537.6 eV, the median of seven published spectra, which span 1.1 eV. Lines are Gaussians, 1 eV wide at half height, and there are no vibrations or excitations of a second electron. Everything is for 528 to 548 eV. The edge is where the cross-section first reaches 0.25 Mb, the mean energy is weighted by it, and a peak is a maximum that stands out by 3% of the highest. An initial-state shift is the depth of r²SCAN's 1s level with no hole, less the mean in the perfect cell. For that, the levels of the half of the atoms that lie furthest from the defect are aligned with the perfect cell's. The O is the hydroxyl's, or at a vacancy the one within 4 Å whose level the vacancy changes most, up or down. It's compared with the O at the same site of the perfect film. A film's spectrum would be the mean over all its O. The initial-state shifts aren't corrected for the charged defect's periodic images or background. In, Ga and Zn count as bonded to O within 2.65, 2.35 and 2.5 Å, and to H within 2.45, 2.2 and 2.25, and H to O within 1.3.", "film's_making": "The film is modelled by 8 cubic, periodic and stoichiometric cells of 168 atoms, with no surface and no hydrogen of their own. A learned potential cooled each from a melt, at 10 K/ps from 1,900 to 700 K, at no pressure. r²SCAN relaxed the cells to zero pressure, though a cube keeps a shear stress of about 1 GPa, and aged them: it put a vacancy (neutral, and +2) or a proton at each O, or a hydride beside each metal atom, relaxed, undid that and relaxed again, and kept any form that was over 0.04 eV lower with no O–O or metal–metal bond. A wider search can still find lower ones. A sputtered or ALD film isn't made so, and its structure may differ.", "known_errors": "At three sites in r²SCAN with a whole hole, a 3×3×3 mesh in place of the four k-points changed the cross-section by 1% on average, and moved the edge and peaks by at most 0.1 eV, though a faint peak can come or go. No larger cell was tried, and no second code has repeated a spectrum.", "lab_check": "Six measured peaks of crystalline β-Ga₂O₃, In₂O₃ and Mg(OH)₂ were compared with our nearest ones. On the scale that we had fixed beforehand, from the highest peaks of ZnO and MgO, r²SCAN's with a whole hole were 1.0 eV off on average, or 30% of the peaks' spacing, which misses our bar of 15%. That matched different peaks of MgO, so after seeing the spectra we set the scale here on ZnO alone. On it the miss is 0.5 eV (15%) with a whole hole in either functional, which is no fresh test. Half a hole does as well on the oxides, but gives no separate first peak in the hydroxide. The heights weren't checked, and we found no measured spectrum of a film like these or of a defect.", "series": "O K edges: added H atoms in amorphous In–Ga–Zn oxide (In:Ga:Zn = 1:3:2)", "cell": {"name": "cell 7, site 104", "atoms_with_no_defect": "In12 Ga36 Zn24 O96", "side_Å": 12.93, "film's_density_g/cm³": 5.48}, "charge": "+1", "hydrogen_is": "a hydroxyl", "atoms_within_4_Å_of_the_defect_or_described_below,_by_their_numbers_in_this_cell,_xyz_in_Å": "H 168: 0.00 0.00 0.00; O 109: -0.17 -0.50 0.82; O 151: 0.52 1.52 -1.47; Ga 42: -2.04 -0.87 0.89; Zn 66: 1.61 -1.36 1.25; O 122: 1.34 -1.29 -1.60; O 129: -2.62 -0.09 -0.70; O 95: 1.30 1.72 1.88; O 148: -1.46 2.48 0.54; Ga 27: 1.61 0.32 -2.44; In 0: -0.54 1.17 2.69; In 3: 0.91 2.85 0.20; Ga 37: -0.07 -2.28 -2.26; O 81: -2.44 0.41 2.13; Ga 47: -2.81 1.78 -0.59; O 104: -0.89 -3.26 -0.93; O 126: 3.31 -1.20 0.27; O 76: -1.38 -1.21 -3.02; O 91: 1.01 -3.25 1.35; Ga 19: -0.51 2.78 -2.41; O 103: -2.52 -2.52 1.48; O 102: 2.30 -0.92 3.02; Ga 13: -3.07 -1.05 -2.26", "O": "atom 109", "is": "a hydroxyl's O", "neighbours_(and_how_many_O_each_metal_has)": "Ga at 1.91 Å (4 O), Zn at 2.02 Å (4 O), In at 2.53 Å (5 O); H at 0.975 Å", "from_the_defect_Å": 0.98, "in_the_perfect_film": "Ga at 1.81 Å (4 O), Zn at 1.89 Å (4 O), In at 2.17 Å (5 O)", "moved_from_there_Å": 0.34, "initial-state_shift_in_r²SCAN_eV": 1.24, "of_which_the_change_from_the_perfect_film_eV": 2.05, "absorption_in_the_perfect_film": {"cross-section_in_Mb_at_every_0.5_eV_from_528_eV": {"r²SCAN, whole hole": "0.00 0.00 0.00 0.00 0.00 0.02 0.06 0.15 0.33 0.52 0.69 0.72 0.69 0.70 0.76 0.83 0.80 0.84 0.98 1.06 0.95 0.78 0.63 0.56 0.51 0.47 0.43 0.41 0.41 0.42 0.42 0.40 0.34 0.32 0.32 0.31 0.28 0.27 0.30 0.30 0.31", "r²SCAN, half a hole": "0.00 0.00 0.00 0.00 0.01 0.04 0.10 0.18 0.29 0.45 0.57 0.62 0.66 0.72 0.79 0.76 0.77 0.91 1.14 1.22 1.13 1.00 0.89 0.81 0.73 0.64 0.57 0.53 0.53 0.54 0.55 0.50 0.44 0.41 0.39 0.35 0.32 0.33 0.33 0.33 0.35", "LAK, whole hole": "0.00 0.00 0.00 0.00 0.00 0.02 0.07 0.18 0.34 0.52 0.69 0.74 0.72 0.71 0.75 0.78 0.79 0.88 0.98 0.99 0.87 0.72 0.60 0.54 0.49 0.43 0.39 0.38 0.38 0.40 0.41 0.39 0.34 0.32 0.32 0.31 0.29 0.28 0.29 0.29 0.30"}, "peaks_in_eV_(and_Mb)": {"r²SCAN, whole hole": "533.3 (0.73), 537.4 (1.06)", "r²SCAN, half a hole": "537.4 (1.22)", "LAK, whole hole": "537.3 (1.00), 543.0 (0.41)"}, "edge_eV": {"r²SCAN, whole hole": 531.79, "r²SCAN, half a hole": 531.85, "LAK, whole hole": 531.73}, "mean_energy_eV": {"r²SCAN, whole hole": 538.45, "r²SCAN, half a hole": 538.83, "LAK, whole hole": 538.38}}, "absorption_with_the_defect": {"cross-section_in_Mb_at_every_0.5_eV_from_528_eV": {"r²SCAN, whole hole": "0.00 0.00 0.00 0.00 0.00 0.00 0.00 0.00 0.00 0.00 0.02 0.06 0.18 0.40 0.67 0.96 1.21 1.44 1.62 1.55 1.34 1.12 1.05 0.94 0.73 0.63 0.57 0.52 0.49 0.42 0.36 0.34 0.35 0.35 0.34 0.32 0.30 0.28 0.27 0.27 0.28", "r²SCAN, half a hole": "0.00 0.00 0.00 0.00 0.00 0.00 0.00 0.00 0.00 0.01 0.03 0.08 0.17 0.29 0.45 0.55 0.59 0.70 0.89 1.18 1.35 1.47 1.78 1.71 1.20 0.97 0.90 0.85 0.76 0.61 0.52 0.50 0.48 0.46 0.43 0.40 0.37 0.34 0.32 0.32 0.31", "LAK, whole hole": "0.00 0.00 0.00 0.00 0.00 0.00 0.00 0.00 0.00 0.00 0.02 0.06 0.17 0.39 0.67 1.01 1.31 1.53 1.63 1.45 1.21 1.04 0.98 0.89 0.71 0.62 0.58 0.52 0.49 0.42 0.34 0.32 0.33 0.34 0.34 0.33 0.30 0.28 0.27 0.26 0.27"}, "peaks_in_eV_(and_Mb)": {"r²SCAN, whole hole": "537.1 (1.62)", "r²SCAN, half a hole": "539.2 (1.84)", "LAK, whole hole": "536.9 (1.63)"}, "edge_eV": {"r²SCAN, whole hole": 534.19, "r²SCAN, half a hole": 534.34, "LAK, whole hole": 534.2}, "mean_energy_eV": {"r²SCAN, whole hole": 539.23, "r²SCAN, half a hole": 540.08, "LAK, whole hole": 539.19}}, "change_from_the_perfect_film_eV": {"edge": {"r²SCAN, whole hole": 2.39, "r²SCAN, half a hole": 2.49, "LAK, whole hole": 2.47}, "mean energy": {"r²SCAN, whole hole": 0.79, "r²SCAN, half a hole": 1.25, "LAK, whole hole": 0.81}}, "run_times": ["r²SCAN ground state, with core levels and field gradients, in VASP, 2 runs (168 to 169 atoms): 751 to 778 s each on 16 vCPUs (Intel Xeon).", "r²SCAN single point with a core hole, and its absorption at that density, in VASP, 2 runs (168 to 169 atoms): 1,979 to 2,683 s each on 16 vCPUs (AMD EPYC, Intel Xeon).", "r²SCAN single point with half a core hole, and its absorption at that density, in VASP, 2 runs (168 to 169 atoms): 2,088 to 2,590 s each on 16 vCPUs (AMD EPYC, Intel Xeon).", "LAK single point with a core hole, and its absorption at that density, in VASP, 2 runs (168 to 169 atoms): 1,573 to 2,313 s each on 16 vCPUs (AMD EPYC).", "LAK ground state, with core levels and field gradients, in VASP, 2 runs (168 to 169 atoms): 655 to 734 s each on 16 vCPUs (AMD EPYC, Intel Xeon)."]}